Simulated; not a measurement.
{"material": "amorphous Fe₈₇Zr₁₃", "nominal_atomic_percent": {"Fe": 87.0, "Zr": 13.0}, "how_its_cells_were_made": "The learned potential PET-OMat-S 1.0 cooled 4 melts of about 100 atoms (starting temperature 1500 to 1900 K) at 12 to 15 K/ps, with its pressure corrected to DFT's, to 45% of their starting temperature, and then to 300 K in a few ps. VASP, in r²SCAN at one k-point, with collinear spin from a ferromagnetic start, then relaxed each glass's atoms and volume at 0 K. So fast a quench leaves more disorder than a real glass has, and the composition may really crystallise or unmix.", "cell": "Number 2 of 4. One cell's values scatter about the glass's.", "atoms_in_the_cell": {"Fe": 87, "Zr": 13}, "structure": {"method": "A learned potential's quench, relaxed in r²SCAN by VASP.", "cubic_cell_side_angstrom": 11.01, "positions_angstrom": {"Fe": [[6.37, 6.26, 10.84], [8.36, 2.01, 6.19], [5.0, 10.81, 5.59], [2.88, 7.55, 2.34], [1.77, 8.32, 4.53], [4.02, 2.05, 6.0], [4.05, 9.67, 1.25], [8.54, 0.76, 8.4], [5.92, 4.11, 10.03], [3.55, 4.78, 5.41], [1.7, 10.3, 7.79], [6.07, 8.41, 5.18], [4.39, 5.69, 8.91], [0.25, 1.83, 0.68], [1.72, 5.6, 3.81], [2.17, 0.33, 0.8], [7.71, 3.06, 8.56], [9.58, 5.18, 4.52], [9.89, 6.6, 7.18], [1.56, 1.78, 7.18], [5.89, 7.67, 9.07], [10.89, 1.82, 4.99], [7.97, 6.72, 3.56], [3.39, 8.18, 8.46], [3.88, 7.6, 10.82], [1.51, 8.54, 0.44], [0.05, 4.23, 0.22], [9.81, 8.94, 10.98], [6.42, 1.66, 4.85], [7.31, 4.11, 4.57], [1.96, 9.84, 2.66], [7.18, 1.61, 2.5], [3.9, 0.2, 7.94], [6.31, 0.74, 9.51], [9.65, 9.27, 7.92], [2.39, 1.44, 9.5], [1.23, 1.16, 2.92], [10.83, 10.28, 3.93], [10.63, 6.55, 0.04], [3.15, 3.67, 10.12], [6.27, 10.99, 0.95], [5.74, 5.78, 4.44], [4.71, 2.43, 8.77], [11.0, 10.39, 1.39], [3.81, 7.07, 4.6], [4.23, 5.35, 0.51], [9.15, 2.98, 1.38], [7.63, 9.75, 9.28], [5.09, 2.84, 1.03], [5.05, 9.73, 9.98], [6.39, 10.36, 3.68], [1.7, 5.83, 1.2], [4.04, 9.33, 3.82], [8.97, 2.83, 3.85], [9.85, 1.09, 2.58], [10.19, 2.35, 7.63], [7.48, 8.09, 7.3], [3.92, 5.25, 2.88], [2.38, 6.6, 6.6], [8.65, 0.33, 4.47], [0.17, 6.74, 5.21], [0.64, 8.39, 9.2], [5.57, 9.5, 7.56], [8.38, 6.98, 1.19], [7.17, 5.59, 8.34], [7.26, 2.35, 0.03], [4.28, 0.92, 10.86], [8.45, 4.7, 10.72], [7.56, 6.22, 5.91], [0.85, 3.16, 9.18], [7.57, 10.47, 6.41], [4.97, 3.38, 3.89], [9.57, 2.52, 10.02], [3.55, 8.9, 6.25], [2.7, 9.97, 9.95], [8.78, 0.43, 0.25], [3.01, 3.89, 7.71], [10.38, 0.03, 6.49], [5.1, 6.86, 6.83], [9.99, 4.69, 8.82], [0.2, 3.47, 2.99], [2.3, 2.89, 4.43], [9.79, 5.23, 2.07], [6.17, 1.25, 7.24], [0.73, 8.5, 6.74], [8.83, 4.33, 6.69], [6.81, 8.64, 0.19]], "Zr": [[5.83, 3.99, 6.74], [1.6, 5.91, 9.31], [2.13, 0.03, 5.25], [4.19, 0.94, 2.96], [10.93, 7.66, 2.56], [8.43, 9.63, 2.28], [8.72, 7.22, 9.49], [2.5, 3.21, 1.59], [9.17, 8.55, 5.26], [10.99, 0.12, 9.56], [0.65, 4.28, 6.3], [6.87, 4.6, 2.0], [5.67, 7.61, 2.35]]}}, "density": {"method": "The volume that VASP's r²SCAN gave after the learned potential's quench.", "known_error": "Against 31 measured amorphous metals it was 3% high on average, and its root-mean-square error in a change was 9%.", "g_per_cm3": 7.52}}